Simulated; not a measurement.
{"stack_from_the_bottom_up": "Al3Sc(111) | about 7.5 H atoms per nm² | Al3Sc(111)", "subject": "The electrical resistance and the adhesion of a join that holds foreign atoms, such as an etch, a precursor or the air leaves, as at the floor of a via in a chip's wiring.", "series": ["Conductors on both sides of about 7.5 H atoms per nm² (what changes is the conductor)", "About 7.5 foreign atoms per nm² between two crystals of Al3Sc(111) (what changes is their element)"], "method": {"structure": "Plane-wave PAW r²SCAN in our DFT code, at 0 K, with a smooth cutoff centred on 510 eV and no spin–orbit coupling. The slab has 127 atoms and 87 Å², with vacuum beyond it and a dipole correction. Its crystals share one plane lattice, at which each bulk was relaxed along the normal. Each lead's outer planes keep that bulk's spacing, and the upper ones move as one block. The rest was relaxed with 12 k-points in the plane and 0.2 eV of Gaussian smearing, without spin.", "search": "The learned potentials PET-MAD-XS and PET-MAD proposed forms, in 2,115 relaxations and short anneals. Those varied each crystal's translation and twin, the foreign atoms' places, those of a compound's unlike atoms, and the number of each lead's atoms at its face (by whole formula units), which come from or go to its bulk. The first, independent searches ended 0.01, 0.03, 0.07 and 0.08 J/m² over PET-MAD's lowest, and others went on from their forms, so a lower one may well exist. r²SCAN relaxed 12 forms, and the lowest that kept both leads' crystals whole is given, whose start PET-MAD had put 0.03 J/m² over its own. The faces, their orientation and the repeat were chosen, and the foreign atoms were kept at the join and from forming a gas's molecules, so their loss wasn't tried.", "resistance": "Landauer transmission at zero bias between two semi-infinite perfect crystals, from plane-wave PAW DFT in our DFT code, in r²SCAN, PBEsol and LAK (the meta-GGA of Lebeda, Aschebrock and Kümmel), all on one structure. The junction's potential comes from a slab of 223 atoms, with about 15 Å or more of each crystal, k-points that span 38 Å or more, a Gaussian smearing of 0.1 eV and no search for lower electronic states. Each crystal's potential comes from a bulk run of its own. The plane waves fade out smoothly around 510 eV in r²SCAN, 480 eV in PBEsol and 570 eV in LAK. The conductance per area, G, is averaged over the electrons' energies at 300 K, with the atoms at rest, and is summed over 74 inequivalent k-points in r²SCAN, on a fixed mesh of 12×12. With G₁ and G₂ the perfect crystals' ballistic conductances, the specific resistance is 1/G − (1/G₁ + 1/G₂)/2, a formula that takes the arriving electrons' directions to be randomised. 1 fΩ m² is 10⁻¹⁵ Ω m².", "adhesion": "The work of separation is the least that was found for a cut at the join, with the foreign atoms free to take any place on either face, so a fast crack may need more. The leads' atoms only relax after each such move, though that can rebuild a face. None comes from or goes to the bulk on parting, so the faces keep any vacancies of the join. The potentials relaxed 1,121 partings, and r²SCAN their best 6. Those came from two independent searches, whose works agreed within 0.01 J/m². They tried other places for the foreign atoms only in cuts that ran among them or within about a plane of the nearest, though then from any depth, and only relaxed the other cuts. Each half keeps the stack's plane lattice, and was shaken and relaxed by r²SCAN, with no other search for reconstructions. The energies are single points with 22 k-points and 0.15 eV of smearing, extrapolated to none, each with a search for lower electronic states, which tries other magnetic orders in r²SCAN only. PBEsol and RPBE use r²SCAN's structures, scaled evenly to their own mean volume of the two leads."}, "checks_and_errors": {"resistance": "This method missed its lab check. On sharp joins of 27 pairs of elemental metals, the main method differed from the resistances measured in cold, mostly sputtered multilayers by a factor of 1.8 on average, with 16 too high, and several off by over threefold. A magnet counted by a quarter of the sum of its two spins' resistances. Without the 4 pairs that mix most in those samples the mean factor was 1.6. Where two pairs' measurements differ by over 75%, it ordered them rightly 83% of the time. Through a layer of h-BN it was many orders of magnitude under the one measurement, whose transferred sheet may not have been in clean contact. We found no usable measurement for a conducting liner, a residue or a compound's join. As a second code, SIESTA with TBtrans repeated 88 of our smaller junctions in PBEsol, on the same structures and by the same formula. Of those, 53 had a liner or residue, and 81 were drawn at random. It gave no result on 2 more. It hadn't finished 2 more. Our DFT code's whole resistance differed from SIESTA's by a median 1.9%, and by at most 17%.", "adhesion": "Works of adhesion missed our lab check, on 12 similar pairs, nearly all with Cu. Clean cells at 0 K differed from the measurements, most of which were made hot, by 99% of their size on average (10 too high).", "our_tests_of_these_stacks": "In 12 stacks, longer leads with refined k-points moved the resistance by under 4%, but by 9% through graphene. In eight, denser k-points moved the work by under 1%. The structure is far less sure. Nearly tied forms have differed twofold in resistance. In ten such joins a repeat of 1.6 to 2 times the area, with nearly the same amount, changed the resistance by a median 11% and by up to 33%. It changed the work by a median 11% and by up to 43%, except that the weakest join's doubled. Those changes include any misses of the searches. In 12 drawn at random, a search of twice the effort from another seed ended over 0.01 J/m² lower twice and higher twice, by up to 0.09 J/m² (about 4% of a typical work). ", "limits": "A join with foreign atoms is in the lowest form that was found with the conductors' faces free to rearrange, and not as a process would leave it. Leads of one conductor are aligned or twinned, so their clean join has no ordinary grain boundary and little or no resistance, whereas two conductors' has its own. The repeat is too small for wide islands. Semilocal functionals can make an oxide or a halide conduct too well."}, "layers_in_r²SCAN": {"lower Al3Sc": {"crystal": "L12", "surface_cells": 3, "principal_strains_in_the_plane_percent": [0.0, 0.0], "strain_along_the_normal_percent": 0.0}, "H": {"atoms": {"H": 7}, "atoms_per_nm2": 8.1, "range_of_their_heights_A": 2.96}, "upper Al3Sc": {"crystal": "L12", "surface_cells": 3, "principal_strains_in_the_plane_percent": [0.0, 0.0], "strain_along_the_normal_percent": 0.0, "least_angle_between_its_closest_rows_and_those_of_the_crystal_below_deg": 0, "orientation": "the lower lead's"}, "the_conductor's_atoms_at_the_join_beyond_two_perfect_faces": 0}, "resistance": {"by_method": {"r²SCAN": {"specific_resistance_fOhm_m2": 0.816, "conductance_per_fOhm_m2": 0.3746, "perfect_crystal's_ballistic_conductance_per_fOhm_m2": 0.54, "percent_of_channels_reflected": 30.6, "change_in_the_resistance_on_every_other_k_point_percent": 2.8}, "PBEsol": {"specific_resistance_fOhm_m2": 0.759, "conductance_per_fOhm_m2": 0.3836, "perfect_crystal's_ballistic_conductance_per_fOhm_m2": 0.541, "percent_of_channels_reflected": 29.1, "change_in_the_resistance_on_every_other_k_point_percent": -2.7}, "LAK": {"specific_resistance_fOhm_m2": 0.838, "conductance_per_fOhm_m2": 0.3716, "perfect_crystal's_ballistic_conductance_per_fOhm_m2": 0.54, "percent_of_channels_reflected": 31.2, "change_in_the_resistance_on_every_other_k_point_percent": 0.0}}, "range_across_methods_as_percent_of_their_mean": 9.8, "what_it_adds_to_a_via_of_10_by_10_nm_in_r²SCAN_ohm": 8.16}, "adhesion": {"the weakest cut": {"work_of_separation_J_m2": {"r²SCAN": 1.48, "PBEsol": 1.66, "RPBE": 1.14}, "H_atoms_on_each_half": {"lower": 4, "upper": 3}, "outer_layers_of_each_relaxed_half_ending_at_its_face": {"lower": "9 Al + 3 Sc / 9 Al + 3 Sc / 4 H", "upper": "9 Al + 3 Sc / 9 Al + 3 Sc / 3 H"}, "work_functions_of_the_parted_faces_in_r²SCAN_eV": {"lower half": 4.09, "upper half": 4.14}}}, "other_low_forms": [{"r²SCAN_energy_over_the_given_form_J_m2": 0.008, "r²SCAN_specific_resistance_fOhm_m2": 0.963}, {"r²SCAN_energy_over_the_given_form_J_m2": 0.029, "r²SCAN_specific_resistance_fOhm_m2": 0.965}], "with_copper_for_comparison": {"Cu(111) | about 7.5 H atoms per nm² | Cu(111)": {"specific_resistance_fOhm_m2": {"r²SCAN": 0.146, "PBEsol": 0.135, "LAK": 0.157}, "work_of_separation_J_m2": {"r²SCAN": 2.2, "PBEsol": 2.46, "RPBE": 1.49}}}, "bonds_and_charges_in_r²SCAN": {"H": {"its_atoms": {"H": {"atoms": 7, "mean_bader_charge_e": -0.98}}, "their_neighbours": {"H-H": {"shortest_A": 1.99}, "H-Al": {"shortest_A": 1.8, "within_1.82_A": {"for_each_atom": 0.3, "mean_A": 1.8}}, "H-Sc": {"shortest_A": 1.86, "within_2.11_A": {"for_each_atom": 1.1, "mean_A": 1.94}}}, "the_leads'_atoms_within_its_range_of_heights": {"Sc": {"atoms": 3, "mean_bader_charge_e": 1.32}, "Al": {"atoms": 9, "mean_bader_charge_e": -0.01}}, "the_leads'_atoms_that_it_touches_beyond_that_range": {"Al": {"atoms": 1, "mean_bader_charge_e": -0.11}, "Sc": {"atoms": 4, "mean_bader_charge_e": 1.31}}}, "the leads' deeper relaxed planes": {"lower Al3Sc": {"Al": {"atoms": 18, "mean_bader_charge_e": -0.42}, "Sc": {"atoms": 6, "mean_bader_charge_e": 1.27}}, "upper Al3Sc": {"Sc": {"atoms": 4, "mean_bader_charge_e": 1.27}, "Al": {"atoms": 18, "mean_bader_charge_e": -0.32}}}, "net_bader_charge_e_per_nm2": {"H": -7.9}}, "notes": ["From the bottom up, the repeat's layers of atoms around the H are 9 Al + 3 Sc / 9 Al + 3 Sc / 1 H / 1 H / 9 Al + 3 H + 3 Sc (over 0.8 Å) / 2 H / 9 Al + 3 Sc / 9 Al + 3 Sc, with 2.4, 1.2, 0.5, 0.8, 1.6, 0.7 and 2.4 Å between their mean heights. The plane there that the fewest bonds between the leads' atoms cross has 83% as many as in the lower crystal, counting a bond as fading from 2.98 to 3.32 Å."], "structure": {"about": "The relaxed slab. Its first 24 atoms and its next 24 are perfect crystal, which the lower and the upper lead continue.", "cell_A": [[10.0101, 0.0, 0.0], [-5.005, 8.669, 0.0], [0.0, 0.0, 35.0]], "atoms_A": [["Al", -1.668, 5.779, 8.859], ["Al", 3.337, 2.89, 8.859], ["Al", 8.342, 0.0, 8.859], ["Al", 0.834, 1.445, 8.859], ["Al", 0.834, 7.224, 8.859], ["Al", 5.839, 4.334, 8.859], ["Al", 0.834, 4.334, 8.859], ["Al", 5.839, 1.445, 8.859], ["Al", -4.171, 7.224, 8.859], ["Sc", -1.668, 2.89, 8.859], ["Sc", 3.337, 0.0, 8.859], ["Sc", 3.337, 5.779, 8.859], ["Al", 1.668, 0.0, 6.5], ["Al", 1.668, 5.779, 6.5], ["Al", 6.673, 2.89, 6.5], ["Al", -0.834, 4.334, 6.5], ["Al", 4.171, 1.445, 6.5], ["Al", 4.171, 7.224, 6.5], ["Al", -0.834, 7.224, 6.5], ["Al", 4.171, 4.334, 6.5], ["Al", -0.834, 1.445, 6.5], ["Sc", -3.337, 5.779, 6.5], ["Sc", 1.668, 2.89, 6.5], ["Sc", 6.673, 0.0, 6.5], ["Sc", 4.96, 2.862, 25.61], ["Sc", 4.96, 8.641, 25.61], ["Sc", -0.045, 5.752, 25.61], ["Al", 7.463, 4.307, 25.61], ["Al", 2.458, 1.417, 25.61], ["Al", 2.458, 7.197, 25.61], ["Al", 7.463, 1.417, 25.61], ["Al", -2.547, 7.197, 25.61], ["Al", 2.458, 4.307, 25.61], ["Al", 4.96, 5.752, 25.61], ["Al", -0.045, 2.862, 25.61], ["Al", -0.045, 8.641, 25.61], ["Sc", 1.623, 8.641, 27.969], ["Sc", 6.629, 5.752, 27.969], ["Sc", 1.623, 2.862, 27.969], ["Al", 9.131, 1.417, 27.969], ["Al", -0.879, 7.197, 27.969], ["Al", 4.126, 4.307, 27.969], ["Al", 4.126, 7.197, 27.969], ["Al", -0.879, 4.307, 27.969], ["Al", 4.126, 1.417, 27.969], ["Al", 6.629, 2.862, 27.969], ["Al", -3.382, 8.641, 27.969], ["Al", 1.623, 5.752, 27.969], ["Al", -1.647, 5.774, 15.979], ["Al", 3.324, 2.872, 15.932], ["Al", 8.307, 0.003, 16.008], ["Al", 0.816, 1.441, 15.973], ["Al", 0.847, 7.199, 15.98], ["Al", 5.921, 4.299, 15.837], ["Al", 0.851, 4.323, 16.012], ["Al", 5.835, 1.473, 15.951], ["Al", -4.182, 7.28, 15.952], ["Sc", -1.667, 2.892, 16.015], ["Sc", -1.665, 8.658, 15.856], ["Sc", 3.384, 5.759, 16.053], ["Al", 1.651, 0.007, 13.571], ["Al", 1.686, 5.772, 13.622], ["Al", 6.7, 2.886, 13.568], ["Al", -0.828, 4.33, 13.612], ["Al", 4.178, 1.457, 13.567], ["Al", 4.157, 7.224, 13.609], ["Al", -0.818, 7.208, 13.572], ["Al", 4.172, 4.345, 13.597], ["Al", 9.166, 1.444, 13.611], ["Sc", -3.329, 5.797, 13.607], ["Sc", 1.663, 2.887, 13.605], ["Sc", 6.67, -0.002, 13.613], ["Al", -0.005, 2.888, 11.231], ["Al", 5.012, -0.003, 11.222], ["Al", 5.002, 5.782, 11.231], ["Al", -2.503, 7.223, 11.22], ["Al", 2.505, 4.338, 11.23], ["Al", 7.51, 1.444, 11.225], ["Al", 2.499, 1.449, 11.219], ["Al", 2.507, 7.217, 11.236], ["Al", -2.498, 4.333, 11.228], ["Sc", -0.005, 0.001, 11.246], ["Sc", 0.005, 5.774, 11.25], ["Sc", 5.005, 2.892, 11.24], ["Sc", 5.046, 3.058, 18.317], ["Sc", 9.964, 0.0, 18.408], ["Sc", -0.02, 5.772, 18.418], ["Al", -2.456, 4.324, 18.439], ["Al", 2.442, 1.618, 18.222], ["Al", 2.477, 7.223, 18.429], ["Al", 7.496, 1.472, 18.418], ["Al", -2.613, 7.074, 18.249], ["Al", 2.45, 4.349, 18.45], ["Al", 4.922, 5.888, 18.588], ["Al", -0.022, 2.892, 18.424], ["Al", 5.156, 0.062, 18.219], ["Sc", 6.665, -0.004, 20.84], ["Sc", 6.623, 5.729, 20.848], ["Sc", 1.619, 2.899, 20.849], ["Al", 9.157, 1.436, 20.822], ["Al", -0.867, 7.131, 20.948], ["Al", 4.124, 4.34, 20.821], ["Al", 4.142, 7.234, 20.872], ["Al", -0.873, 4.33, 20.831], ["Al", 4.223, 1.586, 20.967], ["Al", 6.659, 2.88, 20.808], ["Al", -3.437, 8.616, 20.948], ["Al", 1.63, 5.786, 20.827], ["Sc", 3.284, 5.756, 23.204], ["Sc", 8.307, 2.86, 23.196], ["Sc", -1.72, 8.627, 23.262], ["Al", 5.783, 7.179, 23.254], ["Al", 0.78, 4.328, 23.232], ["Al", 5.806, 1.418, 23.248], ["Al", 5.782, 4.284, 23.213], ["Al", 0.791, 1.419, 23.237], ["Al", 0.791, 7.201, 23.236], ["Al", 3.31, 8.647, 23.235], ["Al", -1.719, 5.732, 23.251], ["Al", 3.283, 2.87, 23.254], ["H", -0.923, 7.35, 18.987], ["H", 4.17, 1.501, 18.888], ["H", 3.361, 0.08, 17.713], ["H", 4.896, 0.092, 20.135], ["H", 1.779, 0.007, 18.969], ["H", 4.817, 4.765, 17.179], ["H", 2.581, 1.414, 20.139]]}, "run_times": ["r²SCAN relaxation of a bulk crystal, in our DFT code (4 atoms): 11 s on 16 vCPUs (AMD EPYC).", "r²SCAN relaxation of the bulk crystals on their common plane lattice, in our DFT code (4 atoms): 20 s on 16 vCPUs (AMD EPYC).", "search for the stack's forms with the learned potentials PET-MAD-XS and PET-MAD, 7 runs (127 atoms): 1,361 to 4,751 s each on 16 vCPUs (AMD EPYC, Intel Xeon).", "r²SCAN relaxation of the stack, in our DFT code, 12 runs (127 atoms): 322 to 1,616 s each on 16 vCPUs (AMD EPYC, Intel Xeon).", "r²SCAN single point, in our DFT code, 3 runs (127 atoms): 36 to 47 s each on one H100.", "search for the weakest cut with the learned potentials PET-MAD-XS and PET-MAD, 2 runs (127 atoms): 272 to 375 s each on 16 vCPUs (AMD EPYC, Intel Xeon).", "r²SCAN relaxation of one of the parted halves, in our DFT code, 12 runs (52 to 75 atoms): 39 to 220 s each on 16 vCPUs (AMD EPYC, Intel Xeon).", "r²SCAN single point, in our DFT code, 2 runs (63 to 64 atoms): 427 to 636 s each on 16 vCPUs (AMD EPYC, AMD EPYC 9755).", "PBEsol relaxation of a bulk crystal, in our DFT code (4 atoms): 15 s on 16 vCPUs (AMD EPYC).", "PBEsol single point, in our DFT code, 2 runs (63 to 64 atoms): 389 to 484 s each on 16 vCPUs (Intel Xeon).", "RPBE relaxation of a bulk crystal, in our DFT code (4 atoms): 18 s on 16 vCPUs (AMD EPYC).", "RPBE single point, in our DFT code, 2 runs (63 to 64 atoms): 179 to 504 s each on 16 vCPUs (AMD EPYC, Intel Xeon).", "PBEsol single point, in our DFT code (127 atoms): 24 s on one H100.", "RPBE single point, in our DFT code (127 atoms): 35 s on one H100.", "r²SCAN transmission in our DFT code, 4 runs (223 atoms): 92 to 404 s each on one H100.", "PBEsol transmission in our DFT code (223 atoms): 86 s on one H100.", "LAK transmission in our DFT code (223 atoms): 104 s on one H100."]}